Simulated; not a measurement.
{"formula": "Ca3(SeO4)(TeO3)2", "space_group": "P2_1", "property": "lattice thermal conductivity", "of": {"temperature_K": 600}, "method": {"name": "the phonons' Boltzmann equation with three-phonon, four-phonon and isotope scattering, and wave-like tunnelling between branches, on forces from r²SCAN", "program": "The DFT code, phono3py 4.13 and FourPhonon 1.3, with our own scripts for the force constants", "known_error": "In our tests near 300 K, some in PBEsol, crystals that were too anharmonic for this method or had imaginary modes came out at 0.3 to 4 times the measured value."}, "notes": ["The crystal is taken as perfectly ordered, and any mixing of its elements on one kind of site, as in a solid solution, would usually lower the conductivity, and greatly if their masses differ widely.", "An element's sites are numbered in the order in which the structure lists them.", "Wavevectors q are in the reciprocal axes of the conventional cell.", "The values leave out spin–orbit coupling.", "The remaining notes are on the crystal's structure and ground state.", "The gap in r²SCAN is typically 20 to 30% too narrow, by our tests."], "caution": "Some of these results are doubtful; see the notes after them.", "structure": {"cell": {"a": 8.39, "b": 5.62, "c": 11.168, "beta": 108.38}, "sites": [["Ca", "2a", 0.0094, 0, 0.1328], ["Ca", "2a", 0.0405, 0.4331, 0.3934], ["Ca", "2a", 0.3239, 0.4759, 0.1996], ["Te", "2a", 0.2649, 0.9856, 0.952], ["Te", "2a", 0.2945, 0.9595, 0.4346], ["Se", "2a", 0.3498, 0.4757, 0.7196], ["O", "2a", 0.0863, 0.8832, 0.8157], ["O", "2a", 0.123, 0.063, 0.4944], ["O", "2a", 0.1607, 0.2282, 0.0181], ["O", "2a", 0.1787, 0.7299, 0.3176], ["O", "2a", 0.2134, 0.3708, 0.7843], ["O", "2a", 0.2139, 0.753, 0.0541], ["O", "2a", 0.252, 0.5935, 0.5806], ["O", "2a", 0.2411, 0.2015, 0.3126], ["O", "2a", 0.4662, 0.6826, 0.8113], ["O", "2a", 0.4688, 0.2561, 0.6997]], "relaxed_in": "r²SCAN", "starting_structure": "a calculated one from the Open Quantum Materials Database"}, "values": {"conductivity_W_per_m_K": null}, "ground_state": {"method": "r²SCAN", "program": "dft", "energy_above_hull_meV_per_atom": 21, "magnetic_order": "none"}, "notes_on_the_results": {"notes": ["The conductivity isn't settled, since the calculation gives its phonons a mean width of 15.4% of their frequencies, counting none as over 100%, which is too wide for the method, whose limit is 8%. That width may be the method's error, since the crystal has stiff bonds, with phonons up to 901 cm⁻¹, and where such bonds swing, as in a molecular ion, this method can overstate four-phonon scattering. Without four-phonon scattering, whose calculated rates are unsure once they are so high, the mean width would be 7.7%. The fitted force constants give no imaginary phonon.", "The solution itself came to 0.77 W/(m K), as a mean over directions. That and the figures below may be far off, and count as no values. In our tests, crystals that were too anharmonic mostly came out at 0.4 to 0.9 times their measured conductivities, but CuI at 4 times. The force constants were fitted to the forces in 142 randomly displaced supercells, with Born charges found by perturbation theory with r²SCAN.", "By direction, the solution came to 0.57 W/(m K) along a, 0.91 along b and 0.83 along c, and its principal values are 0.55, 0.83 and 0.91. The lowest lies 5° from the normal to b and c.", "The heat capacity is 2.45 MJ/(m³ K). In displacements as large as classical thermal motion's, the cubic forces are 23% of the harmonic ones. The strongest bonds set that figure, which says little of a loosely held atom. Over all the modes, most of which carry little heat, the phonons' widths are on average 15.4% of their frequencies, and would be 7.7% without four-phonon scattering. Four-phonon collisions make 43% of the scattering of those that carry the heat.", "Half of the heat is carried by phonons below 37 cm⁻¹, and nine tenths below 327, in a spectrum that reaches 901 and whose widest gap runs from 460 to 661. Half is carried by free paths of over 2.9 nm, in modes that hold 0.32% of the heat capacity. Half is carried by phonons that are faster than 2.3 km/s, and half by those that live longer than 1.1 ps. These medians follow whichever modes still carry the heat, so more scattering can raise them.", "By frequency, in steps of 100 cm⁻¹ from zero, the shares of the heat are 78, 6, 5, 3, 1, 0, 2 and 5%, with 1% above 800. By branch, counted from the lowest at each wavevector, the first 6 carry 17, 26, 26, 2, 2 and 1%, and the other 90 together 27%.", "These are the 8 modes with the largest shares of the heat on this mesh of 225 wavevectors, each with its number of equivalent wavevectors, its frequency, speed and lifetime, and their joint share: branch 3 at q = (0, 0, 1/5), ×2, 30 cm⁻¹, 4.6 km/s, 4.4 ps, 5.9%; branch 3 at q = (0, 1/9, 0), ×2, 34 cm⁻¹, 4.7 km/s, 3.7 ps, 5.6%; branch 2 at q = (0, 1/9, 1/5), ×4, 26 cm⁻¹, 2.7 km/s, 6.4 ps, 5.5%; branch 1 at q = (0, 0, 1/5), ×2, 15 cm⁻¹, 2.5 km/s, 9.9 ps, 4.0%; branch 2 at q = (0, 1/9, 0), ×2, 18 cm⁻¹, 2.7 km/s, 7.8 ps, 3.9%; branch 2 at q = (0, 0, 1/5), ×2, 17 cm⁻¹, 2.8 km/s, 7.4 ps, 3.5%; branch 3 at q = (0, 1/9, 1/5), ×4, 43 cm⁻¹, 4.0 km/s, 1.7 ps, 3.2%; branch 3 at q = (1/5, 0, 0), ×2, 29 cm⁻¹, 3.2 km/s, 2.9 ps, 2.5%. The modes nearest Γ also stand for the longer waves that the mesh misses, so their shares, and those of the lowest frequencies, depend on the mesh. The four-phonon rates are sampled at random, so the lifetime and share of a mode that is scattered mostly that way can be far off.", "It would be 26% higher without four-phonon scattering, the same with one isotope of each element, and the same by relaxation times, which treat every collision as resisting the flow. Tunnelling between modes gives 76% of it, or 0.59 W/(m K), which is left out of the shares of the heat above. Our own correction for the longest sound waves, which phono3py's mesh samples poorly, gives 4% of the conductivity. In grains of 100 nm, whose walls scatter every phonon, it is 0.75 W/(m K), or 97% as much. That includes 0.59 W/(m K) of tunnelling, which was calculated again with the walls' scattering added to the modes' widths. Of the heat in those grains, tunnelling aside, half is carried below 39 cm⁻¹ and nine tenths below 366, and the lowest three branches carry 66%. With tunnelling, the conductivity within such a grain is 0.56 W/(m K) along a, 0.90 along b and 0.81 along c. Tunnelling isn't calculated again for the mean values without four-phonon scattering and with one isotope of each element, but is held at 0.59 W/(m K).", "By the fitted force constants, the lowest optical mode at Γ is 60 cm⁻¹, with 46% of its kinetic energy on O (15% on O5), 23% on Te (15% on Te1), 19% on Ca and 12% on Se; and the lowest mode of the waves that double the cell, at q = (1/2, 0, 1/2), is 24 cm⁻¹, with 41% of its kinetic energy on O (13% on O7), 37% on Te (19% on Te1 and 18% on Te2) and 16% on Ca. Under 40 cm⁻¹ the fit can be off by tens of cm⁻¹, and can hide a weak instability. A mode can be low because its atoms are heavy, so these shares needn't show which atom is held most loosely.", "At 600 K its phonons are strongly damped. Heat then also shifts their frequencies, which is left out, and can change the value by a third or more. The widths and the four-phonon share may be too high, and the conductivity too low, since the crystal has stiff bonds, with phonons up to 901 cm⁻¹, and where such bonds swing, as in a molecular ion, this method can overstate four-phonon scattering.", "A separate calculation of its harmonic spectrum, by frozen waves, found no imaginary mode at its own wavevectors."]}, "run_times": {"this_property": ["Drawing of randomly displaced supercells: 6 s on 4 vCPUs (AMD EPYC).", "r²SCAN single point, 146 runs: from 6 s (96 atoms, 2 k-points) to 51 s (160 atoms, 4 k-points) on 16 vCPUs, summing to 40 min.", "r²SCAN DFPT permittivity and Born charges with their ground state (32 atoms, 24 k-points, further k-points of its own for the field's response): 21 s on 16 vCPUs (AMD EPYC).", "phono3py and FourPhonon, phonon Boltzmann transport with three-phonon scattering and randomly sampled four-phonon processes, after a fit of force constants to given forces (32 atoms, 225 three-phonon q-points): 34 min on 32 vCPUs (AMD EPYC).", "Together these used 29 vCPU-hours."]}}